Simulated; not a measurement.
{"film": "amorphous In–Ga–Zn oxide (In:Ga:Zn = 2:1:2)", "defect": "one added H", "method": "Plane-wave PAW DFT in VASP 6.6.1, with the potentials In_d, Ga_d_GW, Zn, O and H, at 450 eV, in a periodic amorphous cell of about 72 metal atoms, made self-consistent at the one k-point (¼, ¼, ¼). Each run begins with a rough one in PBEsol, which in a charged cell gives a BRMIX warning, as it starts from neutral atoms. Every run is a single point at a structure that r²SCAN relaxed in our DFT code, in a cell that a learned potential had quenched. A defect's structure is a minimum from a search about one site. It needn't be the lowest there, nor its charge the stable one. The cell has one defect for about 100 O, and a uniform background cancels any charge. Its O are matched to the perfect film's by the least movement, which also names any vacant site, and a distance from the defect is from the nearest of that site and its H. r²SCAN and LAK are meta-GGAs, and HSE06 is a screened hybrid. A shift is a core electron's binding energy, as XPS sees it, less its element's mean in the perfect cell. An initial-state shift has no hole, and is that of the depth of r²SCAN's 1s level, for the metals too. A shift with the hole comes from the cost in total energy of taking an electron from one atom's O 1s, In 3d, Ga 2p or Zn 2p shell and out of the cell, while the valence electrons relax, without spin, and the atoms and the other core electrons are held. That cost less the 1s level's depth is set against its mean over eight O, or two atoms of that metal, drawn at random from the perfect cell, and the difference is added to the initial-state shift. A defect's cell is aligned with the perfect one on the levels of the half of the atoms that lie furthest from the defect. The atoms described are any hydroxyl's O, the nearest metal to any H on metal and, where electrons are trapped, the nearby metal or pair of metals whose spheres gain most s electrons in r²SCAN. Beside an H, those must also match the metals that hold the electrons in our DFT code. If that leaves no O or no metal, the most changed one is added, which is that within 4 Å whose 1s level the defect moves most, up or down. In, Ga and Zn count as bonded to O within 2.65, 2.35 and 2.5 Å, and to H within 2.45, 2.2 and 2.25, and H to O within 1.3.", "film's_making": "The film is modelled by 7 cubic, periodic and stoichiometric cells of 161 atoms, with no surface and no hydrogen of their own. A learned potential cooled each from a melt, at 10 K/ps from 1,900 to 700 K, at no pressure. 1 more of this film's cells was dropped for beginning to crystallise. r²SCAN relaxed the cells to zero pressure, though a cube keeps a shear stress of about 1 GPa, and aged them: it put a vacancy (neutral, and +2) or a proton at each O, or a hydride beside each metal atom, relaxed, undid that and relaxed again, and kept any form that was over 0.04 eV lower with no O–O or metal–metal bond. A wider search can still find lower ones. A sputtered or ALD film isn't made so, and its structure may differ.", "known_errors": "An initial-state shift can have the wrong sign beside a defect: in our first 450 or so defects, r²SCAN's hole added 0.4 to 1.0 eV at a hydroxyl, and took 0.3 to 1.0 eV from a metal with trapped electrons, 0.2 ± 0.1 from a hydride's metal and 0.1 ± 0.2 from an O beside a vacancy. Beside a charged defect that was alone, with no free carriers, the shifts would be roughly 0.2 eV higher for each positive charge and lower for each negative one, which can be 100% of them, and that isn't added. The few drawn atoms leave the zero of the shifts with a hole unsure by about 0.04 eV, or 8% of a shift of 0.5 eV. In five defects' cells, a cutoff of 600 eV or four k-points moved r²SCAN's shifts by at most 0.01 eV, or 2% of their mean size. Between gases, such shifts were within about 5% of those of PySCF with all electrons, though each metal had only two or three gases. No larger cell was tried, and no second code has repeated a film.", "lab_check": "Against hydroxyls' measured O 1s shifts in eight crystalline hydroxides and oxyhydroxides, r²SCAN's were 14% (0.16 eV) off on average, mostly too small, which passes our bar of 25%. LAK's and HSE06's were 12% off. In amorphous InGaZnO₄, ZnGa₂O₄ and ZnAl₂O₄, seven separations of O 1s from a metal's line, less the same in that metal's own oxide, were 92% (0.23 eV) off in r²SCAN, which misses that bar, though the sources themselves scatter by 0.1 to 0.3 eV. The shifts of metal–metal bonds in GaSe and InSe had the right sign and were 33% too small, but are too few for a test. No shift at a vacancy or a hydride was checked.", "series": "XPS shifts: added H atoms in amorphous In–Ga–Zn oxide (In:Ga:Zn = 2:1:2)", "cell": {"name": "cell 5, site 126", "atoms_with_no_defect": "In28 Ga14 Zn28 O91", "side_Å": 12.76, "film's_density_g/cm³": 6.03}, "charge": "−1", "hydrogen_is": "H on metal", "atoms_within_4_Å_of_the_defect_or_described_below,_by_their_numbers_in_this_cell,_xyz_in_Å": "H 161: 0.00 0.00 0.00; Ga 38: -0.28 -1.72 0.08; In 20: 0.94 1.26 0.81; O 126: -1.96 -0.43 -1.32; O 79: 0.73 -1.79 -1.61; O 127: -1.80 -1.43 1.22; O 85: 1.15 -2.05 1.32; O 151: 0.27 0.26 2.81; O 73: 2.84 0.37 0.18; O 133: 0.37 2.86 -0.35; O 118: -1.72 1.75 1.69; Zn 68: 2.56 -1.03 -1.22; In 7: -0.65 -0.59 -2.90; Zn 45: -1.75 -0.03 2.56; O 140: 0.74 1.17 -2.80; Ga 30: -3.19 -1.05 0.07; Ga 35: 1.14 -1.38 3.02; O 148: -1.03 -3.38 -0.41; Ga 31: 1.14 2.82 -2.03; O 97: 2.11 2.17 2.33; Zn 53: -3.17 0.88 -2.10", "about_this_form": ["This form came from a search for H on metal, which usually isn't the lowest at this charge: in r²SCAN a hydroxyl beside a metal–metal bond is often lower.", "The film doesn't go back once this defect is undone, so its changes include a lasting rearrangement."], "atoms": [{"line": "O 1s of atom 126", "is": "the most changed O within 4 Å", "neighbours_(and_how_many_O_each_metal_has)": "Zn at 1.95 Å (5 O), Ga at 1.95 Å (5 O), In at 2.06 Å (6 O)", "from_the_defect_Å": 2.4, "in_the_perfect_film": "Ga at 1.86 Å (5 O), In at 2.13 Å (5 O), In at 2.17 Å (6 O)", "moved_from_there_Å": 1.73, "initial-state_shift_in_r²SCAN_eV": -0.7, "of_which_the_change_from_the_perfect_film_eV": -0.45, "shift_with_the_hole_eV": {"r²SCAN": -0.63, "LAK": -0.66, "HSE06": -0.66}}, {"line": "Ga 2p of atom 38", "is": "the nearest metal to an H on metal", "neighbours": "O at 1.89, 1.92, 1.92 and 1.98 Å; H at 1.75 Å; nearest metal Ga at 2.98 Å", "from_the_defect_Å": 1.75, "in_the_perfect_film": "O at 1.85, 1.86, 1.87, 1.98 and 2.17 Å; nearest metal In at 3.08 Å", "moved_from_there_Å": 0.12, "initial-state_shift_in_r²SCAN_eV": 0.13, "of_which_the_change_from_the_perfect_film_eV": 0.19, "shift_with_the_hole_eV": {"r²SCAN": 0.0, "LAK": 0.02, "HSE06": 0.0}}], "other_atoms_within_4_Å": {"columns": "the atom (and its neighbours), its distance from the defect in Å, its initial-state shift in r²SCAN, and the change in that from the perfect film, in eV", "rows": ["In 20 (4 O and 1 H, was 5 O) 1.77 0.41 0.05", "O 79 (In2GaZn) 2.52 0.08 0.24", "O 127 (Ga2Zn) 2.60 -0.21 -0.20", "O 85 (InGa2) 2.69 0.26 -0.17", "O 151 (InGa2Zn) 2.84 0.70 -0.14", "O 73 (InZn3) 2.87 0.33 -0.09", "O 133 (InGaZn) 2.91 -0.11 0.10", "O 118 (GaZn2) 2.98 -0.01 -0.17", "Zn 68 (4 O) 3.02 -0.14 0.00", "In 7 (6 O) 3.02 -0.05 -0.04", "Zn 45 (4 O) 3.10 -0.11 -0.24", "O 140 (In2Ga) 3.12 -0.13 0.27", "Ga 30 (5 O, was 4 O) 3.36 -0.01 -0.47", "Ga 35 (4 O) 3.52 0.27 -0.05", "O 148 (InGa2) 3.56 -0.01 -0.08", "Ga 31 (4 O) 3.65 -0.41 0.21", "O 97 (In2Ga) 3.82 0.15 0.16", "Zn 53 (5 O, was 4 O) 3.91 -0.14 -0.34"]}, "initial-state_shifts_in_r²SCAN_of_the_cell's_91_O": {"mean_change_from_the_perfect_film_of_the_11_within_4_Å_eV": -0.05, "greatest_eV": {"here": 0.95, "at_the_same_sites_in_the_perfect_film": 1.16}, "number_over_+0.8_eV": {"here": 1, "at_the_same_sites_in_the_perfect_film": 4}}, "rough_addition_to_the_shifts_beside_the_defect_if_it_were_alone,_with_no_background_or_free_carriers,_as_a_point_charge_in_the_film's_calculated_static_permittivity_eV": -0.2, "mean_seconds_for_one_hole_on_16_vCPUs,_with_the_last_two_starting_from_r²SCAN's_orbitals": {"the start in PBEsol": 221, "r²SCAN": 384, "LAK": 528, "HSE06": 2444}, "run_times": ["r²SCAN ground state, with core levels and field gradients, in VASP, 2 runs (161 to 162 atoms): 564 to 610 s each on 16 vCPUs (AMD EPYC, Intel Xeon).", "single points with a core hole in r²SCAN, then LAK, then HSE06, in VASP, 2 runs (162 atoms): 3,517 to 3,642 s each on 16 vCPUs (AMD EPYC, Intel Xeon).", "LAK ground state, with core levels and field gradients, in VASP (162 atoms): 475 s on 16 vCPUs (Intel Xeon).", "HSE06 ground state, with core levels and field gradients, in VASP (162 atoms): 3,815 s on 16 vCPUs (AMD EPYC)."]}